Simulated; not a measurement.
{"formula": "Ba2Ir2In3Sn", "space_group": "Cm", "property": "Bader charges", "method": {"name": "r²SCAN, with Bader's analysis of the density", "program": "our DFT code", "known_error": "In our tests on over 100 crystals, our DFT code's and VASP's mean charges of an element differed by 0.01 e in the median, and by about 0.3 e at most, in perchlorates, where our DFT code's match a calculation with all the electrons."}, "notes": ["Sites are numbered by element in the order of the structure's list, and are given only where an element's atoms differ by 0.05 e or more.", "A Bader charge is not an oxidation state: in a salt it's usually smaller, and in an alloy it also counts how the atoms share the space.", "Our own script averages the atoms' charges, and gives any maximum of the density on a bond between two like atoms of a non-metal or metalloid to those atoms.", "Electrons between the atoms, as in an electride, count as an atom's unless the density has a maximum there.", "The values leave out spin–orbit coupling."], "structure": {"cell": {"a": 11.833, "b": 4.481, "c": 7.99, "beta": 90.23}, "sites": [["Ba", "2a", 0, 0, 0], ["Ba", "2a", 0.1024, 0, 0.5026], ["Ir", "2a", 0.2679, 0, 0.9926], ["Ir", "2a", 0.8306, 0, 0.5046], ["In", "2a", 0.3802, 0, 0.3034], ["In", "2a", 0.3853, 0, 0.6907], ["In", "2a", 0.7196, 0, 0.1957], ["Sn", "2a", 0.7203, 0, 0.8073]], "relaxed_in": "r²SCAN", "starting_structure": "a calculated one from the Open Quantum Materials Database"}, "values": {"mean_charges_e": {"Ba": 1.23, "Ir": -1.44, "In": 0.12, "Sn": 0.06}, "charges_of_unlike_sites_e": {"In1": 0.09, "In2": 0.18, "In3": 0.08}, "mean_basin_volumes_Å3": {"Ba": 27.5, "Ir": 27.3, "In": 25.3, "Sn": 26.5}}, "ground_state": {"method": "r²SCAN", "program": "our DFT code", "energy_above_hull_meV_per_atom": 3, "magnetic_order": "none"}, "run_times": {"this_property": ["Our DFT code, r²SCAN single point with Bader charges (8 atoms, 480 k-points): 20 s on 16 vCPUs (AMD EPYC)."]}}